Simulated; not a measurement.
{"material": "amorphous BGaO₃ on monolayer MoS₂", "family": "amorphous insulators on monolayer channels", "design": {"channel": "MoS2", "host": "Ga", "guest": "B", "share": 0.5, "nitrogen": 0}, "what": "one periodic stack of amorphous BGaO₃ and monolayer MoS₂, with two interfaces", "formula": "Ga28Mo12B28H8O88S24", "method": "A stack is periodic, with one perfect trigonal prismatic sheet of 12 formula units between the two faces of a film of the insulator. The film was melted and quenched alone by the learned potential PET-MAD, with every mass set to 25 u, and four hydrogens on each face, which extra anions balance (two H₂O in an oxide). Restraints kept it within 21 Å, the anions apart, and each hydrogen on an anion near its face. That potential, with D3's dispersion, laid the sheet on the film and set the stack's height. Then r²SCAN+rVV10 relaxed its atoms for up to about eight steps at Γ, and r²SCAN at one other k-point lined up the sheet and the film's middle by the potentials at their atoms. The insulator's edges are medians over 6 cells of the glass alone, which PET-MAD quenched and r²SCAN relaxed. They are from PBE0 with 1/ε∞ of exact exchange, in one snapshot of PET-MAD's zero-point and 300 K vibrations. The sheet is cut from the 2H crystal, as r²SCAN+rVV10 relaxes that. Its edges are the free sheet's in HSE06, each moved as spin–orbit coupling moves r²SCAN's. The code is our DFT code, but for the crystal, the spin–orbit shifts and the glass's ε∞, which are VASP's.", "check_against_measurements": {"summary": "This method failed its check, against 20 barriers for holes by photoemission on MoS₂ and WS₂ of one or more layers. A change of insulator was 1.31 eV off (root mean square), where 0.5 was allowed and predicting no change gives 1.28. The values were 1.0 eV off, and the worst, one each of TiO₂ and ZnO, 2.5 eV. Three changes of channel on silica were 0.95 eV off, against 0.57. Six conduction edges by internal photoemission were from 0.4 eV too low to 1.4 eV too high. These figures are from before hydrogen was tethered to the anions in the melt. The channel's gap, which the barrier for electrons subtracts, is unchecked, as are the density, the permittivity and the bonds.", "properties": {}}, "caveats": ["The barriers rest on the dipoles of the film's faces, which the potential and the assumed amount of hydrogen set, and the standard errors leave that out. The potential feels no long-range field, and nothing keeps a film unpolarised. So a stack's barriers are for the film's middle, between faces whose own can differ by 2 eV. An insulator that is grown on a sheet may meet it quite differently, and its screening of the sheet's gap isn't included.", "A stack has a gap if r²SCAN gives it over 0.3 eV at its one k-point. The others are averaged in, and the mean is unsound if they are the majority.", "By our own rule, a cell is partly crystallised if its cations' strongest Bragg peak is over half a perfect crystal's. Glassy ones have 0.15 to 0.4 of it, and some lie between.", "The hybrid's gaps of these glasses can miss those of real films by about 2 eV either way. Silica's is 9.9 eV against a measured 8.9 (Afanas'ev and Stesmans, 2000).", "The quick quench leaves defects in some films, such as molecules of water, or silicon with under four anions."], "this_stack": {"electron_barrier_ev": 1.325, "hole_barrier_ev": 3.527, "r2scan_gap_at_one_k_point_ev": 2.147}, "mean_of_all_stacks": {"electron_barrier_ev": 1.226, "hole_barrier_ev": 3.627, "percent_with_a_gap": 100.0}, "partly_crystallised": false, "strongest_bragg_peak_of_the_cations": 0.159, "closest_pair_across_without_hydrogen": {"atoms": "S–O", "angstrom": 3.1}, "hydrogens_on_no_anion": 0, "oxygens_with_two_or_more_hydrogens": 2, "quench_ps": 14.7, "structure_from_learned_potential": {"lattice_angstrom": [[11.0, 0.0, 0.0], [-5.5, 9.526, 0.0], [0.0, 0.0, 28.802]], "sites_fractional": [["Mo", 0.1625, 0.6651, 0.0547], ["S", 0.8297, 0.3324, 0.0008], ["S", 0.8303, 0.3325, 0.1076], ["Mo", 0.3281, 0.9986, 0.055], ["S", 0.9963, 0.6666, 0.0009], ["S", 0.996, 0.6655, 0.1088], ["Mo", 0.1618, 0.166, 0.0554], ["S", 0.829, 0.8325, 0.001], ["S", 0.8279, 0.8326, 0.1089], ["Mo", 0.3291, 0.4993, 0.0548], ["S", 0.9965, 0.1658, 0.001], ["S", 0.995, 0.1659, 0.109], ["Mo", 0.4959, 0.832, 0.0545], ["S", 0.163, 0.4992, 0.0008], ["S", 0.163, 0.4995, 0.1087], ["Mo", 0.4952, 0.3323, 0.0549], ["S", 0.161, 0.9999, 0.0018], ["S", 0.1622, 0.9993, 0.1094], ["Mo", 0.6616, 0.6657, 0.0547], ["S", 0.3282, 0.332, 0.0011], ["S", 0.3294, 0.3333, 0.1091], ["Mo", 0.8289, 0.9993, 0.0548], ["S", 0.4955, 0.6653, 0.0006], ["S", 0.4957, 0.6664, 0.1086], ["Mo", 0.6617, 0.1643, 0.0546], ["S", 0.3287, 0.8321, 0.0009], ["S", 0.3293, 0.8321, 0.1086], ["Mo", 0.8292, 0.4997, 0.0546], ["S", 0.4947, 0.1653, 0.0009], ["S", 0.4953, 0.1654, 0.1088], ["Mo", 0.9954, 0.8324, 0.0553], ["S", 0.6619, 0.4992, 0.0008], ["S", 0.6624, 0.4997, 0.1087], ["Mo", 0.9975, 0.3325, 0.0546], ["S", 0.6626, 0.9986, 0.0006], ["S", 0.6617, 0.9983, 0.1086], ["O", 0.3678, 0.1652, 0.3594], ["B", 0.5335, 0.3212, 0.4614], ["O", 0.498, 0.4944, 0.8317], ["B", 0.1705, 0.5042, 0.7737], ["O", 0.0502, 0.7967, 0.5992], ["Ga", 0.0976, 0.4015, 0.6868], ["Ga", 0.6687, 0.9724, 0.2633], ["O", 0.488, 0.8349, 0.2731], ["O", 0.847, 0.4894, 0.6275], ["O", 0.7302, 0.0796, 0.6501], ["O", 0.8544, 0.5177, 0.7311], ["Ga", 0.8205, 0.4013, 0.5704], ["Ga", 0.072, 0.3202, 0.5896], ["O", 0.7407, 0.5666, 0.2563], ["O", 0.0701, 0.5317, 0.3872], ["B", 0.3024, 0.1507, 0.4914], ["B", 0.0294, 0.4841, 0.4323], ["O", 0.1372, 0.8167, 0.2818], ["O", 0.5363, 0.8325, 0.3533], ["Ga", 0.8004, 0.7776, 0.529], ["O", 0.693, 0.864, 0.5319], ["O", 0.5607, 0.7241, 0.8613], ["O", 0.131, 0.5274, 0.7311], ["O", 0.3403, 0.9569, 0.3265], ["B", 0.8602, 0.1805, 0.6569], ["O", 0.6882, 0.0964, 0.2176], ["O", 0.9454, 0.6201, 0.3198], ["O", 0.6918, 0.3143, 0.2055], ["O", 0.6722, 0.3955, 0.4739], ["B", 0.7522, 0.5225, 0.4945], ["O", 0.1425, 0.9862, 0.6893], ["O", 0.0571, 0.3622, 0.3267], ["O", 0.9883, 0.8545, 0.5261], ["B", 0.1648, 0.907, 0.869], ["O", 0.7646, 0.3429, 0.3312], ["O", 0.5153, 0.5246, 0.7325], ["O", 0.2224, 0.3352, 0.6822], ["O", 0.5159, 0.6502, 0.5831], ["Ga", 0.5076, 0.7662, 0.414], ["B", 0.2577, 0.6545, 0.4602], ["B", 0.5747, 0.6604, 0.7413], ["B", 0.9158, 0.6582, 0.7253], ["O", 0.1262, 0.7706, 0.8626], ["B", 0.6052, 0.6168, 0.6034], ["O", 0.2257, 0.2168, 0.8484], ["B", 0.8918, 0.9214, 0.2873], ["O", 0.5979, 0.1947, 0.2741], ["O", 0.2162, 0.1395, 0.4565], ["B", 0.5592, 0.633, 0.8288], ["O", 0.249, 0.9851, 0.9048], ["O", 0.1866, 0.2694, 0.5624], ["B", 0.673, 0.2046, 0.3157], ["B", 0.6346, 0.1193, 0.5498], ["O", 0.3252, 0.6443, 0.3202], ["O", 0.1196, 0.5591, 0.4679], ["B", 0.2061, 0.1575, 0.5692], ["O", 0.3329, 0.7547, 0.4924], ["Ga", 0.4245, 0.4535, 0.6782], ["O", 0.1239, 0.4779, 0.6267], ["O", 0.5392, 0.9889, 0.5641], ["O", 0.7109, 0.1334, 0.5088], ["O", 0.9903, 0.0564, 0.2931], ["O", 0.3993, 0.2626, 0.6741], ["B", 0.6595, 0.1969, 0.2317], ["Ga", 0.2613, 0.6645, 0.6327], ["O", 0.5917, 0.7637, 0.7093], ["O", 0.9584, 0.3542, 0.5498], ["O", 0.9181, 0.8088, 0.3038], ["O", 0.9748, 0.1864, 0.6352], ["Ga", 0.7761, 0.6267, 0.3339], ["O", 0.8956, 0.2972, 0.6866], ["O", 0.4456, 0.8537, 0.8013], ["B", 0.4454, 0.7677, 0.3138], ["B", 0.2713, 0.7649, 0.5336], ["B", 0.4206, 0.0844, 0.3485], ["B", 0.011, 0.7549, 0.3008], ["O", 0.3212, 0.7315, 0.5722], ["O", 0.7428, 0.6403, 0.4819], ["O", 0.611, 0.2462, 0.6803], ["O", 0.4965, 0.9832, 0.7304], ["O", 0.4141, 0.0647, 0.6471], ["B", 0.2662, 0.9372, 0.2861], ["O", 0.8132, 0.6823, 0.3966], ["B", 0.497, 0.7397, 0.6752], ["O", 0.1791, 0.1101, 0.7719], ["O", 0.5901, 0.5367, 0.3303], ["Ga", 0.1299, 0.7203, 0.8033], ["O", 0.8453, 0.079, 0.3845], ["Ga", 0.2807, 0.2255, 0.399], ["O", 0.1507, 0.5703, 0.8112], ["O", 0.1216, 0.9692, 0.8363], ["B", 0.4112, 0.9103, 0.7653], ["B", 0.1789, 0.107, 0.8197], ["Ga", 0.2106, 0.9251, 0.6398], ["O", 0.8192, 0.8662, 0.4472], ["O", 0.8958, 0.7234, 0.6884], ["O", 0.2256, 0.4198, 0.779], ["O", 0.6019, 0.9463, 0.4347], ["O", 0.1835, 0.088, 0.6112], ["O", 0.5082, 0.8421, 0.6446], ["O", 0.315, 0.4116, 0.3805], ["Ga", 0.7901, 0.3921, 0.6847], ["O", 0.7396, 0.1134, 0.312], ["O", 0.3224, 0.6442, 0.4212], ["O", 0.0064, 0.747, 0.7611], ["Ga", 0.2243, 0.5042, 0.36], ["O", 0.4786, 0.3597, 0.4261], ["O", 0.2204, 0.7786, 0.6636], ["Ga", 0.7267, 0.9802, 0.4826], ["Ga", 0.5109, 0.5019, 0.3855], ["O", 0.571, 0.5182, 0.636], ["O", 0.8387, 0.5377, 0.5303], ["O", 0.0922, 0.14, 0.3823], ["O", 0.9219, 0.1175, 0.4797], ["Ga", 0.1437, 0.9405, 0.75], ["Ga", 0.1971, 0.164, 0.6699], ["Ga", 0.9469, 0.4497, 0.3368], ["O", 0.7509, 0.6909, 0.5898], ["O", 0.2696, 0.881, 0.769], ["B", 0.7517, 0.7207, 0.4304], ["O", 0.7674, 0.0334, 0.8215], ["O", 0.7621, 0.8736, 0.2705], ["Ga", 0.9611, 0.0448, 0.427], ["O", 0.175, 0.8064, 0.5304], ["O", 0.6219, 0.712, 0.7862], ["O", 0.6605, 0.2356, 0.5739], ["O", 0.3792, 0.612, 0.6683], ["Ga", 0.6088, 0.8711, 0.8195], ["O", 0.5645, 0.1251, 0.357], ["O", 0.9106, 0.3642, 0.441], ["O", 0.2782, 0.5151, 0.8749], ["B", 0.4762, 0.1996, 0.6662], ["O", 0.314, 0.0256, 0.2497], ["Ga", 0.3077, 0.3955, 0.8299], ["Ga", 0.9795, 0.1681, 0.3372], ["O", 0.596, 0.6653, 0.4228], ["O", 0.2557, 0.1075, 0.5357], ["Ga", 0.8968, 0.2679, 0.493], ["Ga", 0.5355, 0.8244, 0.5749], ["Ga", 0.6613, 0.0241, 0.3717], ["O", 0.4465, 0.2054, 0.4867], ["Ga", 0.5533, 0.0217, 0.6706], ["B", 0.068, 0.8185, 0.5509], ["Ga", 0.8785, 0.6727, 0.6285], ["H", 0.7264, 0.4762, 0.2457], ["H", 0.7397, 0.3179, 0.177], ["H", 0.4084, 0.1018, 0.2557], ["H", 0.6485, 0.5565, 0.2546], ["H", 0.3717, 0.5972, 0.8802], ["H", 0.2757, 0.9295, 0.9235], ["H", 0.2246, 0.5492, 0.8554], ["H", 0.8398, 0.0218, 0.8359]]}, "structure_after_r2scan": {"lattice_angstrom": [[11.0, 0.0, 0.0], [-5.5, 9.526, 0.0], [0.0, 0.0, 28.802]], "sites_fractional": [["Mo", 0.1262, 0.6553, 0.0438], ["S", 0.7933, 0.3222, 0.9898], ["S", 0.7935, 0.3221, 0.0977], ["Mo", 0.2931, 0.9893, 0.044], ["S", 0.9598, 0.656, 0.9897], ["S", 0.96, 0.6553, 0.0983], ["Mo", 0.1265, 0.1557, 0.0442], ["S", 0.7936, 0.8223, 0.9897], ["S", 0.7928, 0.8222, 0.0983], ["Mo", 0.2932, 0.489, 0.0439], ["S", 0.9602, 0.1556, 0.9898], ["S", 0.9598, 0.1556, 0.0983], ["Mo", 0.4602, 0.8223, 0.0438], ["S", 0.1265, 0.4888, 0.9896], ["S", 0.1269, 0.4892, 0.0981], ["Mo", 0.4601, 0.3223, 0.044], ["S", 0.1255, 0.9889, 0.9903], ["S", 0.1267, 0.9891, 0.0984], ["Mo", 0.6266, 0.6556, 0.0439], ["S", 0.2932, 0.3221, 0.9897], ["S", 0.2936, 0.3227, 0.0982], ["Mo", 0.7933, 0.989, 0.0439], ["S", 0.4598, 0.6553, 0.9896], ["S", 0.46, 0.6556, 0.0981], ["Mo", 0.6261, 0.155, 0.044], ["S", 0.2934, 0.8223, 0.9898], ["S", 0.2932, 0.8221, 0.098], ["Mo", 0.7933, 0.4893, 0.0439], ["S", 0.4601, 0.1558, 0.9898], ["S", 0.4599, 0.1556, 0.0983], ["Mo", 0.9597, 0.8222, 0.0443], ["S", 0.6266, 0.489, 0.9896], ["S", 0.6267, 0.4891, 0.0981], ["Mo", 0.9605, 0.3223, 0.0439], ["S", 0.6267, 0.9889, 0.9896], ["S", 0.6264, 0.9885, 0.0981], ["O", 0.4144, 0.2003, 0.3692], ["B", 0.5185, 0.3131, 0.4699], ["O", 0.4989, 0.4876, 0.8354], ["B", 0.1709, 0.5014, 0.7769], ["O", 0.0514, 0.799, 0.6017], ["Ga", 0.105, 0.404, 0.6894], ["Ga", 0.6855, 0.9862, 0.2643], ["O", 0.5023, 0.8575, 0.2756], ["O", 0.857, 0.4886, 0.6319], ["O", 0.7345, 0.0649, 0.6595], ["O", 0.8544, 0.5103, 0.7352], ["Ga", 0.8376, 0.4009, 0.5753], ["Ga", 0.0826, 0.3222, 0.5924], ["O", 0.7349, 0.5555, 0.2566], ["O", 0.089, 0.5408, 0.3891], ["B", 0.2764, 0.1355, 0.4924], ["B", 0.0462, 0.49, 0.434], ["O", 0.1664, 0.8421, 0.2882], ["O", 0.5562, 0.8519, 0.355], ["Ga", 0.7883, 0.7523, 0.5339], ["O", 0.6973, 0.8564, 0.531], ["O", 0.5578, 0.7154, 0.8661], ["O", 0.1304, 0.5251, 0.7344], ["O", 0.3627, 0.9846, 0.3342], ["B", 0.8633, 0.1734, 0.6587], ["O", 0.7065, 0.1089, 0.2182], ["O", 0.9679, 0.6318, 0.316], ["O", 0.7114, 0.3275, 0.206], ["O", 0.6543, 0.3681, 0.4842], ["B", 0.7328, 0.4995, 0.5044], ["O", 0.1427, 0.9766, 0.6918], ["O", 0.0811, 0.3784, 0.326], ["O", 0.9754, 0.8278, 0.5265], ["B", 0.1719, 0.911, 0.8675], ["O", 0.7926, 0.3612, 0.3306], ["O", 0.5204, 0.5216, 0.7369], ["O", 0.2218, 0.3275, 0.6847], ["O", 0.5217, 0.6505, 0.589], ["Ga", 0.5262, 0.7806, 0.4147], ["B", 0.2757, 0.6617, 0.4626], ["B", 0.5775, 0.657, 0.7462], ["B", 0.9143, 0.6506, 0.7295], ["O", 0.1279, 0.7722, 0.8652], ["B", 0.6072, 0.6108, 0.6091], ["O", 0.2184, 0.2118, 0.8484], ["B", 0.9039, 0.9277, 0.2861], ["O", 0.6222, 0.2103, 0.2755], ["O", 0.2008, 0.1328, 0.4543], ["B", 0.5594, 0.6265, 0.8334], ["O", 0.2735, 0.0009, 0.8973], ["O", 0.201, 0.2733, 0.5674], ["B", 0.701, 0.222, 0.3164], ["B", 0.6539, 0.1175, 0.5552], ["O", 0.342, 0.6651, 0.3231], ["O", 0.1387, 0.561, 0.4696], ["B", 0.2051, 0.1525, 0.5725], ["O", 0.3436, 0.7643, 0.4947], ["Ga", 0.4254, 0.4474, 0.6833], ["O", 0.1347, 0.4793, 0.6294], ["O", 0.5536, 0.9874, 0.5684], ["O", 0.727, 0.1334, 0.5134], ["O", 0.0022, 0.0606, 0.2951], ["O", 0.4047, 0.2562, 0.682], ["B", 0.68, 0.2103, 0.2323], ["Ga", 0.2743, 0.6674, 0.6353], ["O", 0.5929, 0.7609, 0.7145], ["O", 0.9767, 0.3623, 0.5514], ["O", 0.931, 0.8116, 0.296], ["O", 0.9696, 0.1788, 0.6324], ["Ga", 0.7894, 0.6235, 0.3261], ["O", 0.904, 0.2949, 0.6871], ["O", 0.4411, 0.8382, 0.804], ["B", 0.4621, 0.7888, 0.3161], ["B", 0.2768, 0.7657, 0.536], ["B", 0.4538, 0.1114, 0.3545], ["B", 0.0328, 0.7706, 0.2998], ["O", 0.3293, 0.7312, 0.5738], ["O", 0.6976, 0.5994, 0.4968], ["O", 0.6175, 0.2401, 0.6842], ["O", 0.4959, 0.9806, 0.7356], ["O", 0.419, 0.0598, 0.6518], ["B", 0.2899, 0.967, 0.2936], ["O", 0.8449, 0.7207, 0.3848], ["B", 0.4976, 0.7344, 0.6804], ["O", 0.1805, 0.1076, 0.7712], ["O", 0.6068, 0.5149, 0.3357], ["Ga", 0.1268, 0.7124, 0.807], ["O", 0.8714, 0.1029, 0.3875], ["Ga", 0.2972, 0.2443, 0.3995], ["O", 0.1458, 0.5619, 0.815], ["O", 0.1184, 0.9654, 0.8352], ["B", 0.4093, 0.9018, 0.7694], ["B", 0.1762, 0.1043, 0.819], ["Ga", 0.2157, 0.9224, 0.6421], ["O", 0.8484, 0.8856, 0.4417], ["O", 0.8933, 0.7165, 0.6929], ["O", 0.2329, 0.4229, 0.7811], ["O", 0.6255, 0.9583, 0.4368], ["O", 0.2004, 0.0912, 0.6148], ["O", 0.5017, 0.8336, 0.6497], ["O", 0.3419, 0.4308, 0.38], ["Ga", 0.7963, 0.3871, 0.6883], ["O", 0.7671, 0.1297, 0.3127], ["O", 0.3451, 0.6534, 0.4245], ["O", 0.0051, 0.74, 0.7649], ["Ga", 0.2458, 0.5168, 0.3605], ["O", 0.4735, 0.3749, 0.4382], ["O", 0.2177, 0.7713, 0.665], ["Ga", 0.75, 0.9854, 0.4844], ["Ga", 0.5356, 0.5082, 0.391], ["O", 0.5662, 0.5052, 0.6395], ["O", 0.8413, 0.5237, 0.5334], ["O", 0.1156, 0.1645, 0.3795], ["O", 0.9406, 0.1295, 0.4818], ["Ga", 0.1425, 0.9324, 0.7531], ["Ga", 0.206, 0.1583, 0.6753], ["Ga", 0.9747, 0.4676, 0.3361], ["O", 0.753, 0.6873, 0.5972], ["O", 0.2683, 0.8738, 0.773], ["B", 0.7832, 0.7671, 0.4138], ["O", 0.7587, 0.0296, 0.8285], ["O", 0.7729, 0.8827, 0.2706], ["Ga", 0.0002, 0.0724, 0.4297], ["O", 0.176, 0.8011, 0.5337], ["O", 0.6235, 0.7079, 0.7911], ["O", 0.6848, 0.2302, 0.582], ["O", 0.3815, 0.6051, 0.6736], ["Ga", 0.6056, 0.8637, 0.8249], ["O", 0.5966, 0.145, 0.3589], ["O", 0.9238, 0.3733, 0.4429], ["O", 0.2779, 0.5085, 0.8783], ["B", 0.4816, 0.194, 0.6717], ["O", 0.3331, 0.0616, 0.2589], ["Ga", 0.3088, 0.3929, 0.8327], ["Ga", 0.9917, 0.1808, 0.3363], ["O", 0.6306, 0.6914, 0.4168], ["O", 0.2193, 0.0848, 0.5349], ["Ga", 0.9071, 0.2757, 0.4952], ["Ga", 0.5428, 0.8206, 0.5758], ["Ga", 0.6882, 0.0421, 0.3743], ["O", 0.42, 0.1901, 0.4899], ["Ga", 0.557, 0.0154, 0.6761], ["B", 0.0645, 0.8093, 0.5528], ["Ga", 0.886, 0.6707, 0.6329], ["H", 0.7451, 0.4794, 0.2428], ["H", 0.7478, 0.327, 0.1754], ["H", 0.4285, 0.1377, 0.2636], ["H", 0.6343, 0.5172, 0.2581], ["H", 0.3709, 0.5917, 0.884], ["H", 0.3064, 0.9506, 0.9161], ["H", 0.222, 0.5422, 0.8601], ["H", 0.829, 0.0302, 0.8485]]}, "definitions": "The barrier for holes is the channel's valence edge less the insulator's, and that for electrons is the insulator's conduction edge less the channel's. By our own rule, the glass's valence edge passes over one filled level for every 20 anions, which in oxides usually puts it 0.2 to 0.7 eV under the highest, and with nitrogen can put it further. Its conduction edge passes over up to as many empty levels that are spread over fewer than ten atoms.", "run_times": ["r²SCAN and HSE06 on the channel in our DFT code, 2 runs (3 to 12 atoms): 8 to 30 s each on 16 vCPUs (AMD EPYC, Intel Xeon).", "melt, quench and vibrations of the glass with PET-MAD, 6 runs (125 atoms): 2,624 to 2,868 s each on 4 vCPUs (AMD EPYC).", "r²SCAN relaxation of the glass in our DFT code, 6 runs (125 atoms): 252 to 735 s each on 16 vCPUs (AMD EPYC).", "levels of the glass in our DFT code, once with HSE06 and twice with dielectric-dependent PBE0, 6 runs (125 atoms): 274 to 539 s each on 16 vCPUs (AMD EPYC, Intel Xeon).", "melt and quench of the film with PET-MAD, 16 runs (152 atoms): 1,190 to 2,886 s each on 4 vCPUs (AMD EPYC, Intel Xeon).", "relaxation of the sheet on the film with PET-MAD and D3, 16 runs (188 atoms): 301 to 707 s each on 4 vCPUs (AMD EPYC, Intel Xeon).", "r²SCAN+rVV10 relaxation of the stack in our DFT code, 16 runs (188 atoms): 65 to 284 s each on 16 vCPUs (AMD EPYC, Intel Xeon)."]}